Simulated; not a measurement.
{"property": "hyperfine couplings of a paramagnetic defect, as ESR and ENDOR would see them", "host": "wurtzite GaN", "formula": "GaN", "defect": "B on a site of Ga next to an interstitial Ga", "symbol": "B_Ga–Ga_i", "charge": 0, "spin_S": "1/2", "method": "Every coupling is calculated by DFT, and not measured, in the plane-wave PAW program VASP 6.6.1 (a patched build), with the tensors as in Szász, Hornos, Marsman and Gali (Phys. Rev. B 88, 075202). Each is under its method's name: the screened hybrid HSE06; DD-PBE0, an unscreened hybrid with a share of 1/ε∞ = 0.184 of exact exchange (with ε∞ from r²SCAN in our DFT code); the meta-GGA r²SCAN; or the GGA PBEsol. With less exact exchange a trapped carrier tends to spread further. The cell has 156 sites, on r²SCAN's lattice from our DFT code, with one mean-value k-point, a cutoff of 405 eV and the PAW files B, Ga_d_GW and N. The starting structure and the spin came from an earlier search over sites, shapes and spins, in r²SCAN and HSE06 in our DFT code. HSE06 relaxed it at that spin, aiming at forces under 0.05 eV/Å. Each method was then made self-consistent at that one structure and spin, from HSE06's orbitals. To show the one k-point's error, which is probably smaller in the hybrids, PBEsol was also run on a 2×2×2 Monkhorst–Pack mesh. The contact term includes VASP's perturbative term for the core's polarisation at B and N, which VASP finds with a GGA's potential in every method. It leaves out the frozen core's polarisation at Ga. The calculation is scalar-relativistic, with no spin–orbit coupling, and so has no g shift and no orbital term. It has no vibrations either. Nuclear spins, moments and abundances are from EasySpin's table, after Stone (IAEA INDC(NDS)-0658 and 0650).", "lab_check": "For nuclei other than transition-metal guests' own, the method passed its check against 73 measured couplings of 45 centres: HSE06's median error in a coupling's size was 7%, with 65 within 30%. DD-PBE0's was 7%, r²SCAN's 10% and PBEsol's 19%. HSE06's median error in 16 measured quadrupole couplings' sizes was 8%, and 58 of 71 centres had the point group of their source's model. Signs weren't checked, and many of the measured values were read from abstracts or from others' tables. Another 8 measured centres have no finished calculation.", "known_error": "In tests in HSE06 on a few centres, the largest coupling of the atom with the most spin changed by up to 7% in a cell twice as large (5 centres, in SiC, AlN, Si₃N₄ and HfO₂), by up to 3% with a higher cutoff and finer grids (9 centres), and by under 1% when relaxed further (10). In the first two of those tests, weaker couplings changed by up to 11% and 6%. All of those were at the Γ point. For five more centres in smaller cells of InGaZnO₄, In₂O₃ and ZnO, three of them at a mean-value point, the higher cutoff and finer grids changed none by over 4%. In narrower gaps the spin reaches further, and the errors are larger: for Se⁺ in Si, in PBEsol, 512 sites on a mesh changed the nearest Si's coupling by about 20%, and a weaker one by over a factor of two. Each PAW file was tested on a few small radicals or free ions, against all-electron X2C in PySCF in the same functional, with the coupling's operator by our own code. Each isotope below has VASP's error in a for the worst test with s-like spin, and for the worst with pure p or d spin, whose a comes from polarisation alone, where there was such a test. Those errors are percentages of the all-electron HSE06 value, and a positive one lies on the side away from zero. With p or d spin, much of r²SCAN's and PBEsol's difference from HSE06 in a is this error in the core's treatment, so b and the atoms' spins compare the functionals more fairly. The field gradients weren't tested in that way. Quadrupole couplings of B, Zn, Ga, Ge and In may be somewhat off. Searching 61 defects again, with three times the random moves, found a lower state at 7 of their 183 stable charges (4%).", "definitions": "Couplings are for H = S·A·I, with the state's whole spin S, and include the sign of the isotope's magnetic moment. The isotropic part a is the contact term. The axial part b is half of the dipolar principal value of largest size, so an axial tensor has a + 2b along its axis and a − b across it. At g = 2, 28.0 MHz splits a line by 1 mT. Vzz is the electric field gradient's principal value of largest size, and η is |Vxx − Vyy|/|Vzz|. In the methods other than HSE06, b and Vzz are from the principal values whose axes lie nearest to HSE06's. An atom's spin is the net spin, in electrons, of all the space that is nearer to it than to any other atom, so a vacancy's is shared among its neighbours. The parts by angular momentum are those within its PAW sphere, which misses much of a diffuse orbital and can take in some of a neighbour's. Places are in Å from the defect's middle. They and the axes are in the Cartesian frame of the primitive cell below. A small v is a vacancy.", "notes": ["Its atoms have moved so far from their sites that its name describes it poorly."], "structure_in_HSE06": {"in_words": "One B lies 0.39 Å from a 4-fold site of N, with 1 N at 1.32 Å and 2 Ga at 2.00 to 2.02 Å. Of the host's other atoms, these have drawn apart: Ga–N from 1.95 to 2.99 Å and Ga–N from 1.95 to 2.74 Å.", "atoms_as_element_x_y_z_spin": ["B 0.00 0.00 0.00 0.21", "N -0.81 0.47 0.93 0.32", "Ga -0.22 0.13 -1.98 0.10", "Ga 1.56 -0.90 0.91 0.13", "Ga -2.15 -0.84 1.03 0.00", "Ga -0.34 2.29 1.03 0.00"]}, "spin_on_all_atoms_by_element": {"HSE06": {"B": 0.21, "Ga": 0.27, "N": 0.52}, "DD-PBE0": {"B": 0.21, "Ga": 0.27, "N": 0.52}, "r²SCAN": {"B": 0.2, "Ga": 0.27, "N": 0.53}, "PBEsol": {"B": 0.2, "Ga": 0.28, "N": 0.51}, "PBEsol on the mesh": {"B": 0.2, "Ga": 0.28, "N": 0.51}}, "isotopes": {"¹¹B": {"I": "3/2", "γ/2π_MHz/T": 13.663, "Q_barn": 0.04059, "natural_abundance_percent": 80.1, "tests_on_radicals": {"with s-like spin": {"all_electron_a_in_HSE06_MHz": 375, "VASP's_error_percent": {"HSE06": 1, "r²SCAN": 2, "PBEsol": 4}}, "with pure p spin": {"all_electron_a_in_HSE06_MHz": -22.0, "VASP's_error_percent": {"HSE06": 99, "r²SCAN": -81, "PBEsol": 5}}, "VASP's_error_in_b_in_HSE06_percent": 2}}, "⁶⁹Ga": {"I": "3/2", "γ/2π_MHz/T": 10.248, "Q_barn": 0.171, "natural_abundance_percent": 60.108, "tests_on_radicals": {"with s-like spin": {"all_electron_a_in_HSE06_MHz": 1783, "VASP's_error_percent": {"HSE06": -1, "r²SCAN": -3, "PBEsol": 0}}, "with pure p spin": {"all_electron_a_in_HSE06_MHz": -310, "VASP's_error_percent": {"HSE06": 22, "r²SCAN": 31, "PBEsol": 5}}, "VASP's_error_in_b_in_HSE06_percent": -2}}, "¹⁴N": {"I": "1", "γ/2π_MHz/T": 3.078, "Q_barn": 0.02044, "natural_abundance_percent": 99.632, "tests_on_radicals": {"with s-like spin": {"all_electron_a_in_HSE06_MHz": 127, "VASP's_error_percent": {"HSE06": 2, "r²SCAN": 13, "PBEsol": 5}}, "with pure p spin": {"all_electron_a_in_HSE06_MHz": 26.2, "VASP's_error_percent": {"HSE06": 6, "r²SCAN": 67, "PBEsol": 22}}, "VASP's_error_in_b_in_HSE06_percent": 3}}}, "about_the_shells": "No symmetry was imposed on the runs. The approximate point group has those of the crystal's operations that keep the nearby atoms within 0.07 Å (0.2 Å in a flexible network, if its bonds match), and the main spins and their couplings within 15%, in HSE06 or on a mesh if one was run. Spins and tensors are averaged over it, since the supercell and its k-point often have less symmetry than the defect. Where they split like nuclei by more than that, the group found is too low. A shell is the nuclei of one element that lie about as far from the defect's middle and whose principal values match within about 5% of the largest, by symmetry or by chance. Its values are their mean, and its place, neighbours and axis are those of one of them. Only the defect's own atoms, those with the most spin and the most strongly coupled are given, and none that lies nearly as close to the defect's image in the next cell. The values are for one frozen structure, whose spin can be gathered on fewer atoms than ESR finds. A real centre that hops or tunnels between like distortions shows their average, and one on another of the host's sites may differ.", "approximate_point_group": "Cs", "shells": [{"nucleus": "¹¹B", "count": 1, "role": "the defect's own", "place_Å": "0.00 0.00 0.00", "from_the_nearest_atom_with_the_most_spin_Å": 1.32, "neighbours": "1 N at 1.32 Å and 2 Ga at 2.00 to 2.02 Å", "spin_on_each_atom": {"HSE06": 0.211, "DD-PBE0": 0.21, "r²SCAN": 0.198, "PBEsol": 0.205, "PBEsol on the mesh": 0.204}, "spin_in_its_sphere_in_HSE06": {"p": 0.106}, "isotropic_a_MHz": {"HSE06": -25.8, "DD-PBE0": -22.7, "r²SCAN": -15.5, "PBEsol": -9.14, "PBEsol on the mesh": -9.24}, "core's_part_of_a_in_HSE06_MHz": -20.5, "axial_b_MHz": {"HSE06": 17.0, "DD-PBE0": 16.8, "r²SCAN": 16.8, "PBEsol": 15.1, "PBEsol on the mesh": 15.1}, "principal_values_in_HSE06_MHz": [-45.4, -40.3, 8.32], "axis_of_b_in_HSE06": "0.63 -0.36 0.69", "quadrupole_coupling_eQVzz/h_MHz": {"HSE06": 4.63, "DD-PBE0": 4.59, "r²SCAN": 4.62, "PBEsol": 4.35, "PBEsol on the mesh": 4.34}, "η_in_HSE06": 0.7}, {"nucleus": "⁶⁹Ga", "count": 1, "place_Å": "1.56 -0.90 0.91", "from_the_nearest_atom_with_the_most_spin_Å": 2.74, "neighbours": "3 N at 1.93 to 1.95 Å and 1 B at 2.02 Å", "spin_on_each_atom": {"HSE06": 0.135, "DD-PBE0": 0.133, "r²SCAN": 0.133, "PBEsol": 0.126, "PBEsol on the mesh": 0.126}, "spin_in_its_sphere_in_HSE06": {"s": 0.047, "p": 0.096, "d": 0.01}, "isotropic_a_MHz": {"HSE06": 897, "DD-PBE0": 884, "r²SCAN": 905, "PBEsol": 857, "PBEsol on the mesh": 862}, "axial_b_MHz": {"HSE06": 62.4, "DD-PBE0": 61.3, "r²SCAN": 61.2, "PBEsol": 57.0, "PBEsol on the mesh": 56.5}, "principal_values_in_HSE06_MHz": [1021, 835, 834], "axis_of_b_in_HSE06": "0.80 -0.46 0.39", "quadrupole_coupling_eQVzz/h_MHz": {"HSE06": 11.3, "DD-PBE0": 11.3, "r²SCAN": 11.8, "PBEsol": 11.3, "PBEsol on the mesh": 11.2}, "η_in_HSE06": 0.86}, {"nucleus": "⁶⁹Ga", "count": 1, "place_Å": "-0.22 0.13 -1.98", "from_the_nearest_atom_with_the_most_spin_Å": 2.99, "neighbours": "3 N at 1.94 to 1.95 Å and 1 B at 2.00 Å", "spin_on_each_atom": {"HSE06": 0.101, "DD-PBE0": 0.1, "r²SCAN": 0.1, "PBEsol": 0.096, "PBEsol on the mesh": 0.096}, "spin_in_its_sphere_in_HSE06": {"s": 0.037, "p": 0.068, "d": 0.008}, "isotropic_a_MHz": {"HSE06": 705, "DD-PBE0": 699, "r²SCAN": 719, "PBEsol": 691, "PBEsol on the mesh": 694}, "axial_b_MHz": {"HSE06": 46.1, "DD-PBE0": 45.2, "r²SCAN": 45.1, "PBEsol": 41.7, "PBEsol on the mesh": 41.7}, "principal_values_in_HSE06_MHz": [797, 660, 659], "axis_of_b_in_HSE06": "0.00 0.00 1.00", "quadrupole_coupling_eQVzz/h_MHz": {"HSE06": -14.7, "DD-PBE0": -14.5, "r²SCAN": -15.0, "PBEsol": -13.7, "PBEsol on the mesh": -13.6}, "η_in_HSE06": 0.34}, {"nucleus": "¹⁴N", "count": 1, "role": "the one with the most spin in HSE06", "place_Å": "-0.81 0.47 0.93", "neighbours": "1 B at 1.32 Å and 2 Ga at 1.88 Å", "spin_on_each_atom": {"HSE06": 0.321, "DD-PBE0": 0.314, "r²SCAN": 0.314, "PBEsol": 0.285, "PBEsol on the mesh": 0.285}, "spin_in_its_sphere_in_HSE06": {"s": 0.009, "p": 0.222}, "isotropic_a_MHz": {"HSE06": 15.2, "DD-PBE0": 13.4, "r²SCAN": 23.1, "PBEsol": 9.36, "PBEsol on the mesh": 9.4}, "core's_part_of_a_in_HSE06_MHz": -17.6, "axial_b_MHz": {"HSE06": 17.5, "DD-PBE0": 17.1, "r²SCAN": 17.0, "PBEsol": 15.1, "PBEsol on the mesh": 15.1}, "principal_values_in_HSE06_MHz": [50.2, -2.45, -2.19], "axis_of_b_in_HSE06": "0.62 -0.36 0.69", "quadrupole_coupling_eQVzz/h_MHz": {"HSE06": -3.09, "DD-PBE0": -3.06, "r²SCAN": -3.03, "PBEsol": -3.03, "PBEsol on the mesh": -3.03}, "η_in_HSE06": 0.96}, {"nucleus": "⁶⁹Ga", "count": 1, "place_Å": "-0.30 0.17 3.35", "from_the_nearest_atom_with_the_most_spin_Å": 2.5, "neighbours": "4 N at 1.97 to 2.01 Å", "spin_on_each_atom": {"HSE06": 0.012, "DD-PBE0": 0.013, "r²SCAN": 0.013, "PBEsol": 0.016, "PBEsol on the mesh": 0.016}, "spin_in_its_sphere_in_HSE06": {"s": 0.002, "p": 0.003, "d": 0.004}, "isotropic_a_MHz": {"HSE06": 27.3, "DD-PBE0": 33.0, "r²SCAN": 40.1, "PBEsol": 63.6, "PBEsol on the mesh": 57.9}, "axial_b_MHz": {"HSE06": 4.61, "DD-PBE0": 4.75, "r²SCAN": 4.85, "PBEsol": 5.2, "PBEsol on the mesh": 5.33}, "principal_values_in_HSE06_MHz": [36.5, 22.9, 22.4], "axis_of_b_in_HSE06": "-0.09 0.05 0.99", "quadrupole_coupling_eQVzz/h_MHz": {"HSE06": 12.0, "DD-PBE0": 11.7, "r²SCAN": 11.7, "PBEsol": 10.5, "PBEsol on the mesh": 10.5}, "η_in_HSE06": 0.49}, {"nucleus": "¹⁴N", "count": 2, "place_Å": "1.38 -2.70 0.22", "from_the_nearest_atom_with_the_most_spin_Å": 3.92, "neighbours": "4 Ga at 1.92 to 1.96 Å", "spin_on_each_atom": {"HSE06": 0.034, "DD-PBE0": 0.035, "r²SCAN": 0.036, "PBEsol": 0.035, "PBEsol on the mesh": 0.036}, "spin_in_its_sphere_in_HSE06": {"s": 0.004, "p": 0.022}, "isotropic_a_MHz": {"HSE06": 10.5, "DD-PBE0": 10.5, "r²SCAN": 12.0, "PBEsol": 10.7, "PBEsol on the mesh": 11.0}, "core's_part_of_a_in_HSE06_MHz": -1.53, "axial_b_MHz": {"HSE06": 1.77, "DD-PBE0": 1.77, "r²SCAN": 1.85, "PBEsol": 1.71, "PBEsol on the mesh": 1.72}, "principal_values_in_HSE06_MHz": [14.0, 8.74, 8.72], "axis_of_b_in_HSE06": "-0.35 0.93 0.09", "quadrupole_coupling_eQVzz/h_MHz": {"HSE06": -0.56, "DD-PBE0": -0.55, "r²SCAN": -0.54, "PBEsol": -0.51, "PBEsol on the mesh": -0.51}, "η_in_HSE06": 0.46}, {"nucleus": "¹⁴N", "count": 2, "place_Å": "-1.88 -0.77 -2.43", "from_the_nearest_atom_with_the_most_spin_Å": 3.74, "neighbours": "4 Ga at 1.94 to 1.95 Å", "spin_on_each_atom": {"HSE06": 0.027, "DD-PBE0": 0.027, "r²SCAN": 0.029, "PBEsol": 0.029, "PBEsol on the mesh": 0.028}, "spin_in_its_sphere_in_HSE06": {"s": 0.003, "p": 0.017}, "isotropic_a_MHz": {"HSE06": 9.52, "DD-PBE0": 9.63, "r²SCAN": 11.2, "PBEsol": 10.4, "PBEsol on the mesh": 10.5}, "core's_part_of_a_in_HSE06_MHz": -1.13, "axial_b_MHz": {"HSE06": 1.35, "DD-PBE0": 1.36, "r²SCAN": 1.43, "PBEsol": 1.33, "PBEsol on the mesh": 1.31}, "principal_values_in_HSE06_MHz": [12.2, 8.19, 8.17], "axis_of_b_in_HSE06": "0.67 0.34 0.66", "quadrupole_coupling_eQVzz/h_MHz": {"HSE06": 0.47, "DD-PBE0": 0.46, "r²SCAN": 0.46, "PBEsol": 0.43, "PBEsol on the mesh": 0.43}, "η_in_HSE06": 0.72}, {"nucleus": "¹⁴N", "count": 2, "place_Å": "-1.95 -0.83 2.95", "from_the_nearest_atom_with_the_most_spin_Å": 2.66, "neighbours": "4 Ga at 1.91 to 1.98 Å", "spin_on_each_atom": {"HSE06": 0.01, "DD-PBE0": 0.01, "r²SCAN": 0.011, "PBEsol": 0.012, "PBEsol on the mesh": 0.011}, "spin_in_its_sphere_in_HSE06": {"s": 0.001, "p": 0.006}, "isotropic_a_MHz": {"HSE06": 3.26, "DD-PBE0": 3.43, "r²SCAN": 3.9, "PBEsol": 4.32, "PBEsol on the mesh": 3.98}, "core's_part_of_a_in_HSE06_MHz": -0.41, "axial_b_MHz": {"HSE06": 0.57, "DD-PBE0": 0.58, "r²SCAN": 0.61, "PBEsol": 0.59, "PBEsol on the mesh": 0.59}, "principal_values_in_HSE06_MHz": [4.41, 2.69, 2.68], "axis_of_b_in_HSE06": "0.80 0.48 -0.36", "quadrupole_coupling_eQVzz/h_MHz": {"HSE06": -0.97, "DD-PBE0": -0.96, "r²SCAN": -0.97, "PBEsol": -0.9, "PBEsol on the mesh": -0.9}, "η_in_HSE06": 0.55}], "agreement_between_methods": {"about": "Each is against HSE06. The overlap is 1 − Σ|s − s′|/Σ(|s| + |s′|) over all atoms, and is 1 where their spins are the same. The counts and the mean are over the shells above that have a principal value of 5 MHz or more in HSE06, and the mean is of the changes' sizes, in the principal value whose axis lies nearest to that of HSE06's largest.", "DD-PBE0": {"overlap_of_the_atoms'_spins": 0.99, "shells_with_the_same_sign_of_a": "7 of 7", "same_strongest_shell": true, "mean_change_in_the_largest_principal_value_percent": 5}, "r²SCAN": {"overlap_of_the_atoms'_spins": 0.98, "shells_with_the_same_sign_of_a": "7 of 7", "same_strongest_shell": true, "mean_change_in_the_largest_principal_value_percent": 15}, "PBEsol": {"overlap_of_the_atoms'_spins": 0.94, "shells_with_the_same_sign_of_a": "7 of 7", "same_strongest_shell": true, "mean_change_in_the_largest_principal_value_percent": 26}}, "host_crystal": {"space_group": "P6_3mc", "primitive_cell_Å": ["3.1839 0.0000 0.0000", "-1.5920 2.7574 0.0000", "0.0000 0.0000 5.1846"], "supercell_matrix": [[3, -1, 1], [-2, -3, 2], [1, -2, -2]], "nearest_image_Å": 12.6}, "run_times": ["a rough start in PBEsol or PBEsol+U, an HSE06 relaxation, and the couplings in HSE06 and then in the three other methods, and in PBEsol on a mesh, in VASP (157 atoms): 12,085 s on 32 vCPUs (AMD EPYC)."]}